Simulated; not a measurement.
{"formula": "Gd2Co7", "space_group": "R-3m", "property": "orbital make-up of the electronic states", "method": {"name": "r²SCAN, with Löwdin's projections of the states", "program": "our DFT code", "known_error": "In our tests on 61 crystals, our DFT code and VASP agreed within 0.05 eV on a centre and 1 point on a share nine times in ten, but another choice of orbitals often changes a share by 10 to 60% of itself, and typically moves a centre by 0.1 eV, or by 0.3 for an early metal's d and 0.7 for a metal's p."}, "notes": ["Our DFT code projects the states on free atoms' orbitals, made orthogonal by Löwdin's method, and our own script averages over energy, so counts and shares are approximate.", "A shell's centre is the mean energy of the middle 80% of its filled states, over all its element's atoms, and its marks are the means around their 10% and 90% points. Its count includes its share of the bonds, so a formally empty shell has one too.", "r²SCAN puts Gd's filled 4f states about 3 eV too high, and its empty ones too low.", "Energies are from the Fermi level, and states are counted down to −12 eV, or −17 for Gd 5d. A shell may have gaps between its marks, so its centre is a mean and needn't be a level. Weight in a distant band can pull a mark far out, and the centre too.", "Densities of states are of both spins, and are converged to about 5%, except beside narrow peaks and in dips. Those at the Fermi level are averaged over about 0.1 eV, so beside a steep edge they take in its tail.", "The rest of the states lies in shells that aren't named, such as most elements' outer s, or in no orbital, as between the atoms. Most metals' empty p shells aren't projected on, so their neighbours' counts and shares take in part of that weight.", "The d shell of Gd is wide enough to take in part of the neighbours' states, so its weight in the filled states and at the Fermi level can be too high.", "These states are calculated without spin–orbit coupling, which would split Gd 4f.", "The remaining notes are on the crystal's structure and ground state.", "r²SCAN puts the magnetic metals Cr, Fe and Co too low in energy beside many of their compounds, so one that has been made can seem unstable, most of all where that element is among its competing phases.", "r²SCAN can give a metal moments that are too large, or that the real one lacks, and can choose the wrong order."], "caution": "The crystal's structure or ground state is in some doubt; see the notes after the results.", "structure": {"cell": {"a": 5.038, "c": 35.711}, "sites": [["Gd", "6c", 0, 0, 0.3505], ["Gd", "6c", 0, 0, 0.4482], ["Co", "3a", 0, 0, 0], ["Co", "6c", 0, 0, 0.115], ["Co", "6c", 0, 0, 0.2236], ["Co", "9d", 0.5, 0, 0.5], ["Co", "18h", 0.1729, 0.8271, 0.7253]], "relaxed_in": "r²SCAN", "starting_structure": "a measured one from the Crystallography Open Database"}, "values": {"filled_shells": {"Gd 5d": {"electrons_per_atom": 2.5, "centre_eV": -2.7, "lower_mark_eV": -5.1, "upper_mark_eV": -0.7}, "Gd 4f": {"electrons_per_atom": 7.0, "centre_eV": -4.96, "lower_mark_eV": -5.1, "upper_mark_eV": -4.8}, "Co 3d": {"electrons_per_atom": 7.7, "centre_eV": -2.67, "lower_mark_eV": -4.4, "upper_mark_eV": -1.0}}, "states_at_the_fermi_level_per_eV_per_atom": 0.98, "mean_states_per_eV_per_atom_in_ranges_from_the_fermi_level": {"−1.5 to 0 eV": 0.89, "−0.3 to 0 eV": 0.8, "0 to 0.3 eV": 1.0, "0 to 1.5 eV": 1.07}, "shares_at_the_fermi_level_percent": {"Co 3d": 81, "Gd 5d": 9, "the rest": 10}, "states_at_the_fermi_level_per_eV_per_atom_of_its_element": {"Gd 5d": 0.39, "Gd 4f": 0.02, "Co 3d": 1.02}}, "ground_state": {"method": "r²SCAN", "program": "our DFT code", "energy_above_hull_meV_per_atom": 2, "magnetic_order": "ferrimagnetic"}, "notes_on_the_results": {"notes": ["Within 1.5 eV of the Fermi level the density of states, per eV and atom and averaged over about 0.1 eV, is highest (1.52) at the lower end of that range. Within 1.5 eV of the Fermi level it is lowest (0.65) at −0.80 eV.", "The remaining notes are on the crystal's structure and ground state.", "Learned potentials relaxed some other structures of this formula and put them higher, and DFT didn't calculate them, so one may still be lower."]}, "run_times": {"this_property": ["Our DFT code, r²SCAN single point with density of states (18 atoms, 8×8×8 k-mesh, 15×15×15 k-mesh for the density of states, spin-polarised): 5.6 min on 16 vCPUs (AMD EPYC)."]}}